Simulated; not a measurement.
{"formula": "Cu5O4(PO4)2", "space_group": "P-1", "property": "surface energy and band edges", "of": {"face": "(1 2 0)", "termination": "half a plane of O, with O at 1.14 Å, half a plane of O at 1.39 Å and CuO2P at 1.57 Å beneath it as cut"}, "method": {"name": "r²SCAN on a slab", "program": "dft", "known_error": "Magnets with a gap are untested, and on ten faces of other crystals ionisation energies were on average 0.8 eV too low in r²SCAN and 0.4 eV off in HSE06, and up to 1.7 and 1.1 too low."}, "notes": ["The slab was started in the crystal's magnetic order, and no other was tried at the face.", "The band edges are the crystal's own, and leave out the face's states in the gap.", "The moments are sizes, for each element's outermost atoms, however deep those lie. Each is within a sphere whose radius is about 0.4 of its atom's shortest bond, so a change in that bond at the face changes the value by that alone.", "The cut isn't flat, but goes round some atoms.", "The cut breaks 7.1 Cu–O (1.84 to 2.08 Å) bonds per nm², besides 4.8 Cu–O (2.57 to 2.58 Å) contacts, for the two new faces together.", "The slab's atoms weren't shaken in DFT, so any distortion that orders the orbitals at the face may have been missed. In our tests with a U on six faces whose ions have a choice of orbitals, shaking lowered two surface energies, by 12 and 23%.", "The slab is bare and stoichiometric. A learned potential (PET-OMat) chose its cut and starting positions, from which r²SCAN relaxed it, with its middle held. A reconstruction may have been missed.", "The remaining notes are on the crystal's structure and ground state.", "r²SCAN can choose the wrong magnetic order, or give one to a crystal that really has none."], "caution": "The crystal's structure or ground state is in some doubt; see the notes after the results.", "values": {"surface_energy_J_per_m2": 0.65, "ionisation_energy_eV": 7.49, "electron_affinity_eV": 7.04, "gap_at_face_eV": 0.27, "empty_surface_states_below_conduction_bottom_eV": 0.18, "tensile_surface_stress_averaged_over_directions_N_per_m": 0.7, "outer_atoms_move_out_from_slab_middle_A": {"O": 0.15}, "moment_within_spheres_of_topmost_atoms_μB": {"Cu": 0.1}, "their_moment_within_spheres_in_the_crystal_μB": {"Cu": 0.0}}, "structure": {"cell": {"a": 4.507, "b": 5.835, "c": 8.142, "alpha": 75.48, "beta": 85.38, "gamma": 85.49}, "sites": [["Cu", "1a", 0, 0, 0], ["Cu", "1b", 0, 0, 0.5], ["Cu", "1c", 0, 0.5, 0], ["Cu", "2i", 0.0575, 0.5439, 0.3287], ["P", "2i", 0.4948, 0.1676, 0.2329], ["O", "2i", 0.1193, 0.2843, 0.8652], ["O", "2i", 0.1569, 0.3173, 0.5198], ["O", "2i", 0.3007, 0.41, 0.1778], ["O", "2i", 0.2761, 0.9737, 0.3005], ["O", "2i", 0.289, 0.7978, 0.6429], ["O", "2i", 0.3436, 0.8475, 0.9374]], "relaxed_in": "r²SCAN", "starting_structure": "a calculated one from the Alexandria database", "slab": {"atoms": 304, "thickness_A": 19.6, "surface_cell": {"a": 12.7, "b": 13.61, "gamma": 76.4}}}, "ground_state": {"method": "r²SCAN", "program": "dft", "energy_above_hull_meV_per_atom": 92, "magnetic_order": "antiferromagnetic"}, "notes_on_the_results": {"notes": ["HSE06 wasn't run on this slab, and so gives no band edges, but it gives the crystal a gap of 1.71 eV.", "The remaining notes are on the crystal's structure and ground state.", "Without a U, the gap in r²SCAN of a compound with moments on an open d shell can be several times too narrow."]}, "run_times": {"this_property": ["The learned potential PET-OMat, first guess at the structure, which DFT may not use (38 atoms): 12 s on 4 vCPUs (AMD EPYC).", "The learned potential PET-OMat, screening and relaxations of candidate slabs, 6 runs: from 7 s (at most 96 atoms) to 13 min (at most 200 atoms, 9 faces) on 16 vCPUs (AMD EPYC), summing to 34 min.", "r²SCAN relaxation in a fixed cell, 2 runs (6 k-points, spin-polarised, cell with vacuum, 7 steps): 35 min (114 atoms) and 7.6 h (152 atoms) on 16 vCPUs (AMD EPYC).", "r²SCAN relaxation in a fixed cell, 6 runs (spin-polarised, cell with vacuum): from 62 min (114 atoms, 20 k-points, 6 steps) to 13 h (228 atoms, 15 k-points, 12 steps) on 32 vCPUs, summing to 24 h.", "r²SCAN single point, 8 runs (spin-polarised): from 2.8 min (38 atoms, 560 k-points) to 6.0 h (228 atoms, 28 k-points, cell with vacuum) on 32 vCPUs, summing to 10 h.", "r²SCAN single point, 2 runs (spin-polarised): 68 s (38 atoms, 126 k-points) and 6.0 min (114 atoms, 6 k-points, cell with vacuum) on 16 vCPUs (AMD EPYC).", "r²SCAN single point with band energies, 2 runs (spin-polarised, cell with vacuum): 76 min (304 atoms, 9 k-points, bands at 14 k-points) and 2.0 h (190 atoms, 35 k-points, bands at 17 k-points) on 32 vCPUs.", "r²SCAN single point with band energies, 2 runs (38 atoms, bands at 1 k-point, spin-polarised): 29 s (24 k-points) and 79 s (63 k-points) on 16 vCPUs.", "HSE06 single point with band energies (38 atoms, 24 k-points, bands at 8 k-points, spin-polarised): 18 min on 32 vCPUs (Intel Xeon).", "HSE06 single point, with its SCF unconverged, 2 runs (114 atoms, 6 k-points, spin-polarised, cell with vacuum): 30 min to 3.3 h each on 32 vCPUs.", "r²SCAN single point with band energies, out of memory (228 atoms, 28 k-points, bands at 17 k-points, spin-polarised, cell with vacuum): 2.3 min on 16 vCPUs (AMD EPYC).", "Together these used 1463 vCPU-hours.", "These runs were for 3 cuts of its faces together."]}}